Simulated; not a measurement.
{"formula": "Y3Ni4Al2", "space_group": "C2/m", "property": "plasma frequency and Fermi velocity", "method": {"name": "r²SCAN", "program": "The DFT code and BoltzTraP2 26.3.1", "known_error": "In our tests on 28 metals, its plasma frequencies missed the measured ones by 13% in the median and were mostly too high, most of all in the magnets Fe and FeSn, at 1.7 and 2.6 times the measured."}, "notes": ["BoltzTraP2 interpolated the bands from 2684 irreducible k-points. The sums over the Fermi surface are at 300 K, without spin–orbit coupling. The plasma frequency is Drude's, unscreened. All electrons are taken to have one mean free path λ, which isn't calculated. Correlations that make electrons heavier are left out."], "values": {"plasma_frequency_eV": 3.58, "rms_fermi_velocity_1e5_m_per_s": 3.85, "resistivity_times_mean_free_path_1e-16_ohm_m2": 16.0, "lowest_plasma_frequency_eV": 2.59, "highest_plasma_frequency_eV": 4.67, "resistivity_times_mean_free_path_along_best_axis_1e-16_ohm_m2": 10.3, "resistivity_times_mean_free_path_along_worst_axis_1e-16_ohm_m2": 27.3}, "structure": {"cell": {"a": 9.772, "b": 4.085, "c": 8.15, "beta": 97.93}, "sites": [["Y", "2a", 0, 0, 0], ["Y", "4i", 0.3747, 0, 0.6187], ["Ni", "4i", 0.0845, 0, 0.6347], ["Ni", "4i", 0.2663, 0, 0.913], ["Al", "4i", 0.3221, 0, 0.213]], "relaxed_in": "r²SCAN", "starting_structure": "a calculated one from the Open Quantum Materials Database"}, "ground_state": {"method": "r²SCAN", "program": "dft", "energy_above_hull_meV_per_atom": 0, "magnetic_order": "none"}, "notes_on_the_results": {"notes": ["The plasma frequency is 4.67 eV along b, 3.14 at 9° from c and 2.59 at 9° from the normal to the bc plane, with a root mean square of 3.58. On their own k-mesh, these sums have 0.59 states per eV and atom at the Fermi level.", "The resistivity times λ is 10.3 × 10⁻¹⁶ Ω m² along b, 18.7 at 12° from c and 27.3 at 12° from the normal to the bc plane, with a harmonic mean of 16.0."]}, "run_times": {"this_property": ["r²SCAN single point with band energies, 8 runs (9 atoms, 288 k-points): from 9 s (bands at 134 k-points) to 31 s (bands at 1,342 k-points) on 16 vCPUs (AMD EPYC), summing to 2.4 min.", "BoltzTraP2, band interpolation and Boltzmann transport, 4 runs (9 atoms, 7 bands): from 6 s (134 irreducible k-points) to 38 s (2,684 irreducible k-points) on 4 vCPUs (Intel Xeon), summing to 60 s.", "Together these used 42 vCPU-minutes."]}}